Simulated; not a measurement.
{"formula": "Ti4MoSe4", "space_group": "I4/m", "property": "Bader charges", "method": {"name": "r²SCAN, with Bader's analysis of the density", "program": "our DFT code", "known_error": "In our tests on over 100 crystals, our DFT code's and VASP's mean charges of an element differed by 0.01 e in the median, and by about 0.3 e at most, in perchlorates, where our DFT code's match a calculation with all the electrons."}, "notes": ["A Bader charge is not an oxidation state: in a salt it's usually smaller, and in an alloy it also counts how the atoms share the space.", "Our own script averages the atoms' charges, and gives any maximum of the density on a bond between two like atoms of a non-metal or metalloid to those atoms.", "Electrons between the atoms, as in an electride, count as an atom's unless the density has a maximum there."], "structure": {"cell": {"a": 9.635, "c": 3.483}, "sites": [["Ti", "8h", 0.3098, 0.379, 0], ["Mo", "2a", 0, 0, 0], ["Se", "8h", 0.0604, 0.2752, 0]], "relaxed_in": "r²SCAN", "starting_structure": "a calculated one, made by putting other elements into a structure from the Materials Project or the Crystallography Open Database and relaxing it with the learned potential PET-OMat"}, "values": {"mean_charges_e": {"Ti": 1.3, "Mo": -0.26, "Se": -1.23}, "mean_basin_volumes_Å3": {"Ti": 10.7, "Mo": 17.6, "Se": 25.4}}, "ground_state": {"method": "r²SCAN", "program": "our DFT code", "energy_above_hull_meV_per_atom": 20, "magnetic_order": "none"}, "run_times": {"this_property": ["Our DFT code, r²SCAN single point with Bader charges (9 atoms, 625 k-points): 31 s on 4 vCPUs (AMD EPYC)."]}}